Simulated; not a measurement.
{"formula": "Na3Sc2SbTe6", "space_group": "C2/m", "property": "Mössbauer parameters", "of": {"nucleus": "121Sb"}, "method": {"name": "r²SCAN+rVV10", "program": "dft", "known_error": "In our tests its isomer shifts missed 16 measured ones by 0.5 mm/s on average, and its quadrupole couplings missed 83 measured ones of various elements, three of them Sb's, by 10% in the median."}, "notes": ["The parameters are for atoms at rest. Velocities are for the γ ray of 37.13 keV. The coupling is eQVzz, for the ground level's tabulated quadrupole moment Q of −543 mb (Stone, IAEA, INDC(NDS)-0833, 2021).", "The isomer shift is against InSb, from the density at the nucleus by a straight line that is fitted to the measured shifts of 16 sites. In our tests that line put InSb itself at +0.47 mm/s, and not at zero. How well it ranks similar crystals hasn't been tested.", "Spin–orbit coupling is left out, which can move the gradients at and beside Sb and Te. In our tests it moved some heavy elements' by next to nothing, and Bi's in Bi₂Se₃ by over half.", "The remaining notes are on the crystal's structure and ground state.", "The gap in r²SCAN+rVV10 is typically 20 to 30% too narrow, by our tests."], "values": {"sites": {"Sb": {"isomer_shift_mm_per_s": -6.97, "quadrupole_coupling_mm_per_s": 1.34, "Vzz_1e21_V_per_m2": -3.05, "asymmetry": 0.02, "Vzz_axis": "at 55° to its shortest bond (to Te)"}}}, "structure": {"cell": {"a": 7.419, "b": 12.868, "c": 7.793, "beta": 108.57}, "sites": [["Na", "2a", 0, 0, 0], ["Na", "4g", 0, 0.3395, 0], ["Sc", "4h", 0, 0.1675, 0.5], ["Sb", "2d", 0, 0.5, 0.5], ["Te", "4i", 0.2317, 0, 0.7236], ["Te", "8j", 0.2465, 0.3289, 0.7255]], "relaxed_in": "r²SCAN+rVV10", "starting_structure": "a calculated one from the Alexandria database"}, "ground_state": {"method": "r²SCAN+rVV10", "program": "dft", "energy_above_hull_meV_per_atom": 2, "magnetic_order": "none"}, "notes_on_the_results": {"notes": ["By Löwdin's projections, Sb's valence shell holds 1.94 s and 2.59 p electrons, of which the p orbital along the axis of Vzz holds 0.89 electrons, and the two across it 0.85 each on average. These counts move charge from anions to cations, so they compare only between sites with like neighbours, and to about 0.03 electron. In our tests an imbalance of under 0.2 electron followed the gradient poorly. In a few test crystals an s electron was worth about −19 mm/s of shift, and a p electron +1."]}, "run_times": {"this_property": ["r²SCAN+rVV10 single point with electric field gradients (12 atoms, 5×5×5 k-mesh): 10 s on 16 vCPUs (AMD EPYC).", "r²SCAN+rVV10 single point (12 atoms, 5×5×5 k-mesh): 15 s on 16 vCPUs (Intel Xeon).", "Together these used 6.7 vCPU-minutes."]}}